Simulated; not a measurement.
{"formula": "CuNb3Se6", "space_group": "P6_3/mcm", "property": "optical response and colour of a metal", "method": {"name": "r²SCAN", "program": "dft", "known_error": "In our tests on 21 metals, its reflectance near 633 nm missed the measured one by 4 percentage points in the median, but by 19 to 28 in copper, TiN and AuAl₂, and in an earlier test by 38 in VN."}, "notes": ["The spectrum is that of independent particles, without local fields or spin–orbit coupling. The free electrons' damping isn't calculated, but taken as 0.1 eV. The transitions between bands are smeared by 0.1 eV, and their lifetimes, which would smooth peaks and dips, are left out.", "A reflectance is a flat surface's at normal incidence, and the colour is that of its mirror reflection in daylight. They and ε are means over polarisations. The film is free-standing and has that mean ε, and the sunlight is AM1.5G. The sphere is far smaller than the wavelength, and a value for a range is a mean over photon energy.", "The lowest plasmon is taken as the first energy at which ε₁ rises through zero with an ε₂ under 2, or under 5 if that zero is sharp. The strongest peak of energy loss can lie far higher. Over 8 eV ε₁ often grazes zero, so the plasmon can be many eV wide, and another zero could have counted. Its energy hasn't been tested against measurement."], "structure": {"cell": {"a": 6.073, "c": 12.822}, "sites": [["Cu", "2b", 0, 0, 0], ["Nb", "2a", 0, 0, 0.25], ["Nb", "4c", "1/3", "2/3", 0.25], ["Se", "12k", 0.3376, 0, 0.1213]], "relaxed_in": "r²SCAN", "starting_structure": "a guess, made by putting other elements into another crystal's structure, and relaxing or resizing it with learned potentials"}, "values": {"unscreened_plasma_energy_of_free_electrons_eV": 2.47, "least_unscreened_plasma_energy_over_polarisations_eV": 1.23, "polarisation_of_plasmon_and_onset": "across c", "lowest_plasmon_eV": 20.52, "interband_onset_eV": null, "reflectance_percent": {"450 nm": 41, "550 nm": 43, "633 nm": 39, "650 nm": 39}, "permittivity_at_633_nm": {"ε1": 17, "ε2": 6.4}, "interband_ε2": {"0.5 eV": 9.5, "0.75 eV": 4.0, "1 eV": 2.3, "1.25 eV": 2.3, "1.5 eV": 2.1, "2 eV": 7.1, "3 eV": 9.4, "5 eV": 11}, "colour_CIELAB": {"L*": 71, "a*": -6, "b*": 1, "C*": 6}, "sunlight_absorbed_by_an_opaque_piece_percent": 64, "daylight_through_a_10_nm_film_percent": 31, "width_of_hyperbolic_range_eV": 0.0, "absorption_of_a_small_sphere_in_water_um2_per_um3": {"400 to 700 nm": 8.7, "700 to 1350 nm": 2.2}, "mean_interband_ε2_from_800_to_2500_nm": 3.4}, "ground_state": {"method": "r²SCAN", "program": "dft", "energy_above_hull_meV_per_atom": 24, "magnetic_order": "none"}, "notes_on_the_results": {"notes": ["The free electrons' plasma energy is 2.47 eV (2.9 across c and 1.2 along c). The plasmon is given for light polarised across c, where the crystal conducts best. That polarisation's ε₁ first rises through zero at 0.81 eV, but with an ε₂ of 3.2 that is too damped to count as a plasmon. With such a loss a zero counts only if its width is under a fifth of its energy, and this one's width is 0.17 eV, which depends on the assumed damping. The lowest zero that is sharp, or has little loss, is the plasmon at 20.52 eV.", "Up to 8 eV, the mean ε₂ of the transitions between bands has local peaks of 19 at 2.5 eV and 14 at 4.1 eV. For light polarised across c, the ε₂ of the transitions between bands is already over 1 at 0.3 eV, the lowest energy that is looked at, so no onset is given. A clear window, in which it stays under 1 just above the plasmon, is looked for only where the plasmon lies under 5 eV.", "At 633 nm, depending on the polarisation, it reflects 41% across c and 35% along c, a contrast of 6 points.", "Between 0.5 and 5 eV, a small sphere of it in water absorbs with its most prominent peak at 0.75 eV, where its cross-section for each volume is 16 μm² per μm³ and ε is −2.7 + 3.8i for the polarisation that absorbs most. By 5 eV that cross-section has risen further, to 38. The sphere's plasmon needs ε₁ near −3.5 and a small ε₂.", "From 5.23 eV to 5.99 eV, ε₁ is negative for one polarisation and positive for another, and that is the widest of several such stretches. But to count as hyperbolic it has to be larger in size than ε₂ in both, and no such range is 0.05 eV wide. Within that stretch it comes nearest at 5.40 eV, where ε is −2.2 + 9.2i across c and 3.3 + 14i along c."]}, "run_times": {"this_property": ["r²SCAN single point with independent-particle optics (20 atoms, 196 k-points, 303 bands, k·p interpolation between the k-points): 7.7 min on 4 vCPUs (Intel Xeon)."]}}